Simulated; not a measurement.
{"formula": "Ba2SnO4", "space_group": "I4/mmm", "property": "point defect", "of": {"defect": "Sb on Sn's site"}, "method": {"name": "DD-RSH-CAM supercell at one k-point, with the atoms held where r²SCAN left them after a search in PBEsol, and corrected for its size", "program": "VASP 6.6.1, with our DFT code for the band gap and the permittivities, and pydefect 0.10.1 for the correction", "known_error": "Seventeen donors' levels were 0.19 eV from measured ones on average, but the six deeper than 0.1 eV were 0.4 off and the worst 1.7."}, "notes": ["Charges from +1 to −1 were calculated, in a supercell of 63 atoms whose images lie 11.1 Å apart. There, at one k-point, VASP relaxed eight defect structures with PBEsol, and then, with r²SCAN, the best at each charge that the defect held. A relaxation stops, often at its first step in the second functional, once it is predicted to gain under 4 meV more in the first or 8 meV in the second, and that gain is counted. One that runs out of steps may have up to 50 meV left. The size correction (after Kumagai and Oba) uses a static permittivity of 12.9 to 19.6 by axis.", "VASP then ran DD-RSH-CAM on four of the defect's structures and on the perfect cell, with the atoms held. Those are the states that were stable in r²SCAN or might become so, and the hybrid hasn't tested any other charge. The valence-band top is the perfect cell's highest level, moved by r²SCAN's step from its k-point to the true top, and the gap of 5.7 eV is DD-RSH-CAM's by our DFT code. These values leave out spin–orbit coupling, which hardly changes the ground state's gap. DD-RSH-CAM's share of exact exchange falls from 100% at short range to 25% at long range, which is the inverse of the crystal's electronic permittivity, and is half way between at 0.3 Å.", "Only the nearest neighbours are listed, so longer bonds may be left out.", "In our tests on nine oxides of Zn, Cd or main-group metals, DD-RSH-CAM's gap was always wider than the measured one, by 0.7 eV on average. So this gap may be too wide, and levels may lie nearer one edge or both than is given.", "The remaining notes are on the crystal's structure and ground state.", "The gap in r²SCAN is typically 20 to 30% too narrow, by our tests."], "values": {"host_band_gap_eV": 5.73, "stable_charges": null, "transition_levels": [{"charges": "+1/-1", "above_valence_band_eV": null, "below_conduction_band_eV": null}]}, "structure": {"cell": {"a": 4.159, "c": 13.311}, "sites": [["Ba", "4e", 0, 0, 0.3538], ["Sn", "2a", 0, 0, 0], ["O", "4c", 0, 0.5, 0], ["O", "4e", 0, 0, 0.1552]], "relaxed_in": "r²SCAN", "starting_structure": "a measured one from the Crystallography Open Database"}, "ground_state": {"method": "r²SCAN", "program": "our DFT code", "energy_above_hull_meV_per_atom": 0, "magnetic_order": "none"}, "notes_on_the_results": {"notes": ["As the Fermi level rises through the gap, the defect's charge seems to go from +1 to −1. (+1/−1) isn't settled: at a charge of 0, the study in r²SCAN traps its electron, and the hybrid binds it less than that study does, and by under 0.6 eV if at all, on a structure from that study. Whatever that state's energy, the charges +1 and −1 cross 5.23 eV above the valence-band top and 0.50 eV below the conduction-band bottom, so the donor level is at least that deep. The charge of −1 may not be stable at all, since the state at a charge of 0 may lie lower.", "Counting from the valence-band top, the study from r²SCAN's energies, in HSE06's gap of 4.4 eV, has (+1/0) at 3.71 eV; (0/−1) unsettled at 4.30 eV. That puts (+1/0) 0.66 eV below HSE06's conduction-band bottom. Not all of that study's levels are settled.", "At a charge of +1, it has 6 O at 1.99 to 2.02 Å, where Sn had 6 O at 2.08 Å. At a charge of −1, it has 6 O at 2.16 to 2.25 Å, where Sn had 6 O at 2.08 Å.", "The study in r²SCAN traps an electron 0.66 eV from the conduction-band bottom, at a charge of 0. Methods can differ by half an eV or more on such a carrier, even on one structure.", "These further numbers aren't settled. A state at a charge of 0 isn't counted, since a carrier is bound less than in the study in r²SCAN. If it is counted, then by DD-RSH-CAM's own states, at +1, 0 and −1, the metastable (+1/0) lies 0.25 eV below the conduction-band bottom."]}, "run_times": {"this_property": ["Our DFT code, r²SCAN DFPT permittivity and Born charges with their ground state (7 atoms, 72 k-points, 72-point k-mesh for the field's response in a reduced basis): 2.1 min on 4 vCPUs (AMD EPYC).", "Our DFT code, RPA@r²SCAN dielectric matrix at one q-point with its ground state (7 atoms, 9 k-points, 1,033 empty bands, 150 eV screening cutoff): 13 s on 16 vCPUs (AMD EPYC).", "Our DFT code, DD-RSH-CAM single point (7 atoms, 75 k-points): 18 s on 16 vCPUs (AMD EPYC).", "Our DFT code, DD-RSH-CAM's screened stand-in single point with band energies (7 atoms, 75 k-points, bands at 4 k-points): 46 s on 16 vCPUs (AMD EPYC).", "Our DFT code, r²SCAN single point (7 atoms, 72 k-points): 4 s on 4 vCPUs (Intel Xeon).", "Our DFT code, HSE06 single point with band energies (7 atoms, 75 k-points, bands at 4 k-points): 42 s on 16 vCPUs (Intel Xeon).", "Our DFT code, r²SCAN single point with band energies (7 atoms, 147 k-points, bands at 4 k-points): 4 s on 4 vCPUs (Intel Xeon).", "Our DFT code, r²SCAN DFPT Γ-point phonons, permittivity and Born charges with their ground state (7 atoms, 72 k-points, 72-point k-mesh for the field's response in a reduced basis): 4.4 min on 4 vCPUs (Intel Xeon).", "pydefect, finite-size charge corrections, 14 runs: 2 to 3 s each on 4 vCPUs, summing to 34 s.", "Its runs, timed or not, include those on the perfect crystal, and the semilocal search for the defect's structures."]}}